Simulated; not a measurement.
{"formula": "MoSe2", "space_group": "P6_3/mmc", "property": "point defect", "of": {"defect": "N on Se's site"}, "method": {"name": "HSE06 supercell at one k-point, with the atoms relaxed from where r²SCAN+rVV10 left them after a search in PBEsol, and corrected for its size, with r²SCAN+rVV10's changes of energy in a larger supercell of 114 atoms", "program": "VASP 6.6.1, with our DFT code for the band gap and the permittivities, and pydefect 0.10.1 for the correction", "known_error": "Only two deep acceptors' levels were checked, which were 0.06 and 0.13 eV deeper than measured; those tests had no larger supercell and no relaxation in the hybrid."}, "notes": ["Charges from +1 to −1 were calculated, in a supercell of 54 atoms whose images lie 9.9 Å apart. There, at one mean-value k-point, away from Γ, VASP relaxed eight defect structures with PBEsol, and then, with r²SCAN+rVV10, the best at each charge that the defect held. A relaxation stops, often at its first step in the second functional, once it is predicted to gain under 4 meV more in the first or 8 meV in the second, and that gain is counted. One that runs out of steps may have up to 50 meV left. The size correction (after Kumagai and Oba) uses a static permittivity of 6.8 to 16.4 by axis.", "Only the nearest neighbours are listed, so longer bonds may be left out."], "caution": "Some of these results are doubtful; see the notes after them.", "structure": {"cell": {"a": 3.305, "c": 13.092}, "sites": [["Mo", "2c", "1/3", "2/3", 0.25], ["Se", "4f", "1/3", "2/3", 0.6234]], "relaxed_in": "r²SCAN+rVV10", "starting_structure": "a calculated one from the Materials Project"}, "values": {"host_band_gap_eV": 1.41, "stable_charges": [0, -1], "transition_levels": [{"charges": "0/-1", "above_valence_band_eV": null, "below_conduction_band_eV": null}]}, "ground_state": {"method": "r²SCAN+rVV10", "program": "our DFT code", "energy_above_hull_meV_per_atom": 0, "magnetic_order": "none"}, "notes_on_the_results": {"notes": ["VASP then relaxed the perfect cell and two of the defect's structures in HSE06, on the same lattice but without dispersion forces. The perfect cell's atoms moved by up to 0.03 Å, which gained 0.18 eV, and the defect's structures were given the same moves beforehand. The valence-band top is the perfect cell's highest level, moved by r²SCAN's step from its k-point to the true top. The gap of 1.41 eV is HSE06's by our DFT code on r²SCAN's structure, plus the 0.02 eV by which relaxing widened it at the cell's k-point.", "A carrier that is widely spread in r²SCAN isn't shown to be localised in the hybrid. In so small a cell its exchange with itself and the size correction then make its level too deep, so that isn't settled. In our tests such acceptors came out 0.15 to 0.35 eV deeper than measured.", "With r²SCAN+rVV10, VASP also relaxed the states that are stable or nearly so in a larger supercell, of 114 atoms whose images lie 14.4 Å apart, and corrected them likewise. That changed their energies by +0.02 eV at 0 and −0.09 eV at −1. HSE06 wasn't run in that cell, and its energies at those charges are given the same changes. A still larger cell might move a level by up to as much again, either way.", "As the Fermi level rises through the gap, the defect's charge goes from 0 to −1. (0/−1) isn't settled, and came out 0.51 eV above the valence-band top and 0.91 eV below the conduction-band bottom. No positive state was found to be stable in the gap.", "Counting from the valence-band top, the study from r²SCAN+rVV10's energies, in HSE06's gap of 1.39 eV on r²SCAN's structure, has (0/−1) at 0.27 eV.", "At a charge of −1, it has 3 Mo at 2.00 Å, where Se had 3 Mo at 2.51 Å, and lies 0.7 Å off the site. At a charge of 0, with one unpaired electron and 67% of the atoms' spin on two Mo and one N, it has 3 Mo at 1.99 Å, where Se had 3 Mo at 2.51 Å, and lies 0.7 Å off the site.", "The defect's own relaxation in HSE06 gained 0.00 eV at 0 and 0.01 eV at −1.", "The following capture's numbers are only for information, and aren't settled, since its level isn't. At a charge of 0 the defect can capture an electron from the conduction-band bottom, which frees 0.91 eV. The atoms then move, by 0.7 amu^½ Å in mass-weighted distance, and give 0.04 eV to phonons, so the emission peaks at 0.87 eV. They relax too little within the cell for the phonons' energy to be told from noise, but by a classical estimate the band is 0.11 eV wide at half its height at 300 K. As it came, that energy is 46 meV, for a Huang–Rhys factor of 0.9, which is only for information. The two states' parabolas cross 4.7 eV up, which is the classical barrier to capture without light. Any error in HSE06's gap passes into these energies.", "The remaining notes are on the crystal's structure and ground state.", "At its size, the gap in r²SCAN+rVV10 is typically 20 to 40% too narrow, by our tests, and can be under half the real one."]}, "run_times": {"this_property": ["Our DFT code, r²SCAN single point, 2 runs (6 atoms): 9 s (98 k-points) and 13 s (363 k-points) on 4 vCPUs (Intel Xeon).", "Our DFT code, r²SCAN single point with band energies, 3 runs (6 atoms): from 6 s (243 k-points, bands at 4 k-points) to 12 s (98 k-points, bands at 18 k-points) on 4 vCPUs, summing to 26 s.", "Our DFT code, HSE06 single point with band energies (6 atoms, 128 k-points, bands at 3 k-points): 28 s on 16 vCPUs (AMD EPYC).", "Our DFT code, r²SCAN DFPT Γ-point phonons, permittivity and Born charges with their ground state (6 atoms, 300 k-points, 300-point k-mesh for the density and further k-points of its own for the field's response): 25 s on 16 vCPUs (AMD EPYC).", "pydefect, finite-size charge corrections, 16 runs: 2 to 4 s each on 4 vCPUs, summing to 42 s.", "Its runs, timed or not, include those on the perfect crystal, and the semilocal search for the defect's structures."]}}